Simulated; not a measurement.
{"formula": "SrCuBi2", "space_group": "P4/nmm", "property": "Bader charges", "method": {"name": "r²SCAN+rVV10, with Bader's analysis of the density", "program": "our DFT code", "known_error": "In our tests on over 100 crystals, our DFT code's and VASP's mean charges of an element differed by 0.01 e in the median, and by about 0.3 e at most, in perchlorates, where our DFT code's match a calculation with all the electrons."}, "notes": ["Sites are numbered by element in the order of the structure's list, and are given only where an element's atoms differ by 0.05 e or more.", "A Bader charge is not an oxidation state: in a salt it's usually smaller, and in an alloy it also counts how the atoms share the space.", "Our own script averages the atoms' charges, and gives any maximum of the density on a bond between two like atoms of a non-metal or metalloid to those atoms.", "Electrons between the atoms, as in an electride, count as an atom's unless the density has a maximum there.", "The values leave out spin–orbit coupling."], "structure": {"origin_choice": 2, "cell": {"a": 4.583, "c": 10.512}, "sites": [["Sr", "2c", 0.25, 0.25, 0.2386], ["Cu", "2a", 0.75, 0.25, 0], ["Bi", "2b", 0.75, 0.25, 0.5], ["Bi", "2c", 0.25, 0.25, 0.8624]], "relaxed_in": "r²SCAN+rVV10", "starting_structure": "a calculated one from the Alexandria database"}, "values": {"mean_charges_e": {"Sr": 1.36, "Cu": -0.15, "Bi": -0.6}, "charges_of_unlike_sites_e": {"Bi1": -0.53, "Bi2": -0.67}, "mean_basin_volumes_Å3": {"Sr": 19.8, "Cu": 16.9, "Bi": 36.8}}, "ground_state": {"method": "r²SCAN+rVV10", "program": "our DFT code", "energy_above_hull_meV_per_atom": 86, "magnetic_order": "none"}, "run_times": {"this_property": ["Our DFT code, r²SCAN+rVV10 single point with Bader charges (8 atoms, 384 k-points): 30 s on 4 vCPUs (AMD EPYC)."]}}